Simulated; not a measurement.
{"formula": "RuMo2Se4", "space_group": "P-1", "property": "point defect", "of": {"defect": "I on Se's site", "site": ["Se", "2i", 0.2769, 0.7873, 0.7835]}, "method": {"name": "r²SCAN supercell at one k-point, searched from several starting structures in PBEsol, corrected for its size, and set against HSE06's band edges", "program": "VASP 6.6.1, with our DFT code for the band edges and the permittivity, and pydefect 0.10.1 for the correction"}, "notes": ["I₂ is taken as no richer than at 1000 K and 1 bar, and all else is at 0 K.", "Only the nearest neighbours are listed, so longer bonds may be left out."], "caution": "Some of these results are doubtful; see the notes after them.", "structure": {"cell": {"a": 6.705, "b": 6.709, "c": 6.814, "alpha": 92.14, "beta": 94.38, "gamma": 94.02}, "sites": [["Ru", "2i", 0.0504, 0.4108, 0.238], ["Mo", "2i", 0.0845, 0.7625, 0.448], ["Mo", "2i", 0.2633, 0.4589, 0.5906], ["Se", "2i", 0.1222, 0.285, 0.8825], ["Se", "2i", 0.2304, 0.1311, 0.3809], ["Se", "2i", 0.2769, 0.7873, 0.7835], ["Se", "2i", 0.3705, 0.6265, 0.2716]], "relaxed_in": "r²SCAN", "starting_structure": "a calculated one from the Materials Project"}, "values": {"host_band_gap_eV": 0.91, "stable_charges": [1, 0], "transition_levels": [{"charges": "+1/0", "above_valence_band_eV": 0.88, "below_conduction_band_eV": 0.03, "kind": "shallow donor"}], "formation_energy_with_fermi_level_at_valence_band_top_eV": {"+1": 0.3, "0": 1.18}, "formation_energy_with_fermi_level_in_mid_gap_eV": 0.75, "growth_for_these_energies": {"favours_the_defect": "most", "chemical_potentials_from_elements_at_0_K_eV": {"I": -1.06, "Se": -1.16}, "in_equilibrium_with": ["I₂ gas at 1000 K and 1 bar", "elemental Mo", "solid MoRu₃ from the Materials Project"]}}, "ground_state": {"method": "r²SCAN", "program": "our DFT code", "energy_above_hull_meV_per_atom": 0, "magnetic_order": "none"}, "notes_on_the_results": {"notes": ["Charges from +1 to −1 were calculated, in a supercell of 56 atoms whose images lie 10.9 Å apart. There, at one mean-value k-point, away from Γ, VASP relaxed twelve defect structures with PBEsol, and then, with r²SCAN, the best at each charge that the defect held. A relaxation stops, often at its first step in the second functional, once it is predicted to gain under 4 meV more in the first or 8 meV in the second, and that gain is counted. One that runs out of steps may have up to 50 meV left. The size correction (after Kumagai and Oba) uses a static permittivity of 13.6 to 18.0 by axis. Of three sites it is on the one that is lowest at a charge of +1, by 0.25 and 0.36 eV in PBEsol. Its other charges were started only there, and on another site its levels may differ. Of the four sites that Se has, only three were calculated.", "Aligned by the mean electrostatic potential, HSE06's valence-band top lies 0.16 eV below r²SCAN's, and its conduction-band bottom 0.16 eV above r²SCAN's, whose gap is 0.59 eV with the supercell's settings. Unless it is said below, a deep level stays put while those edges move, so its depth changes by that edge's shift.", "The level (+1/0) is shallow: no deeper state of its electron was found by a search that began in PBEsol, and a hydrogen-like model with a calculated band mass of 0.61 free-electron masses binds it by roughly 0.034 eV.", "At a charge of +1, it has 1 Ru at 2.68 Å and 2 Mo at 2.74 to 2.77 Å, where Se had 1 Ru at 2.48 Å and 2 Mo at 2.52 Å, and lies 0.3 Å off the site.", "This method can miss carriers that trap themselves on low-spin Co in its oxides, so it may miss one on Ru here, and a shallow level may in truth be deep. At a charge of −1 the extra electrons spread widely from each of the search's usual starting structures that settled in PBEsol, whose conduction band lies too low. So four distorted starting structures were relaxed again at a k-point where that band lies 0.21 eV higher. None gave a settled structure with those electrons localised in the gap. A DX centre isn't ruled out.", "The remaining notes are on the crystal's structure and ground state.", "At its size, the gap in r²SCAN is typically 20 to 40% too narrow, by our tests, and can be under half the real one."], "on_the_method": {"known_error": "Twenty donors' levels were 0.15 eV from measured ones on average, but the seven deeper than 0.1 eV were 0.4 off and the worst 1.4; formation energies were 0.5 eV off for Schottky and Frenkel pairs, nearly all in halides, and a like calculation of neutral oxygen vacancies was 0.8 eV off."}}, "run_times": {"this_property": ["Our DFT code, r²SCAN single point (14 atoms, 36 k-points): 13 s on 4 vCPUs (AMD EPYC).", "Our DFT code, HSE06 single point with band energies (14 atoms, 48 k-points, bands at 1 k-point): 6.0 min on 16 vCPUs (AMD EPYC).", "Our DFT code, HSE06 single point (14 atoms, 48 k-points): 3.4 min on 16 vCPUs (Intel Xeon).", "Our DFT code, r²SCAN single point with band energies (14 atoms, 72 k-points, bands at 4 k-points): 12 s on 16 vCPUs (Intel Xeon).", "Our DFT code, r²SCAN DFPT Γ-point phonons, permittivity and Born charges with their ground state (14 atoms, 128 k-points, further k-points of its own for the field's response): 6.6 min on 16 vCPUs (AMD EPYC).", "pydefect, finite-size charge corrections, 11 runs: 2 to 3 s each on 4 vCPUs (AMD EPYC), summing to 32 s.", "Its runs, timed or not, include those on the perfect crystal, and any on an element, but not those behind its hull of competing phases."]}}